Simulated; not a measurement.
{"formula": "K2ZnAt4O12·2H2O", "space_group": "C2", "property": "orbital make-up of the electronic states", "method": {"name": "r²SCAN, with Löwdin's projections of the states", "program": "our DFT code", "known_error": "In our tests on 61 crystals, our DFT code and VASP agreed within 0.05 eV on a centre and 1 point on a share nine times in ten, but another choice of orbitals often changes a share by 10 to 60% of itself, and typically moves a centre by 0.1 eV, or by 0.3 for an early metal's d and 0.7 for a metal's p."}, "notes": ["Our DFT code projects the states on free atoms' orbitals, made orthogonal by Löwdin's method, and our own script averages over energy, so counts and shares are approximate.", "A shell's centre is the mean energy of the middle 80% of its filled states, over all its element's atoms, and its marks are the means around their 10% and 90% points. Its count includes its share of the bonds, so a formally empty shell has one too.", "What a shell has below the lowest energy that is counted, as in the 2s bands of N, O and F, is left out, so its count can be short.", "In our tests against measurement (in arXiv:1505.05245 and arXiv:2007.11150), r²SCAN put the d states of Zn and Cd 1.6 to 3.2 eV too high.", "Energies are from the valence-band top, and states are counted down to −12 eV, or −17 for K 3p and Zn 3d. A shell may have gaps between its marks, so its centre is a mean and needn't be a level. Weight in a distant band can pull a mark far out, and the centre too.", "The shares of the highest filled and the lowest empty state are means over any states that are degenerate with them. Those within 0.3 eV can differ, since a flatter band nearby can outweigh that state.", "The rest of the states lies in shells that aren't named, such as most elements' outer s, or in no orbital, as between the atoms. Most metals' empty p shells aren't projected on, so their neighbours' counts and shares take in part of that weight.", "These states are calculated without spin–orbit coupling, which would split At 6p.", "The remaining notes are on the crystal's structure and ground state.", "Nearly all the compounds of At from which the hull is built are copies of like elements' compounds, so a missing competing phase is likelier than usual.", "Spin–orbit coupling, left out unless a result names it, is strong in At. In our r²SCAN tests it raised four astatides' formation energies by 0.2 eV per At atom, lowered KAtF₄'s by as much, and narrowed the astatides' gaps by up to 0.9 eV.", "The gap in r²SCAN is typically 20 to 30% too narrow, by our tests.", "With spin–orbit coupling a gap in r²SCAN is usually too narrow, so it needn't be nearer the real one than the gap without."], "structure": {"cell": {"a": 13.812, "b": 7.356, "c": 7.96, "beta": 124.89}, "sites": [["K", "2a", 0, 0, 0], ["K", "2a", 0, 0.4806, 0], ["Zn", "2b", 0, 0.9523, 0.5], ["At", "4c", 0.2296, 0.7489, 0.9625], ["At", "4c", 0.25, 0.2475, 0.5124], ["O", "2b", 0, 0.2217, 0.5], ["O", "2b", 0, 0.6795, 0.5], ["O", "4c", 0.1299, 0.9297, 0.4247], ["O", "4c", 0.1314, 0.387, 0.8439], ["O", "4c", 0.14, 0.9764, 0.8235], ["O", "4c", 0.1411, 0.5426, 0.4238], ["O", "4c", 0.1676, 0.7429, 0.1354], ["O", "4c", 0.1825, 0.2377, 0.2145], ["H", "4c", 0.0489, 0.2951, 0.6287], ["H", "4c", 0.0493, 0.6071, 0.4682]], "relaxed_in": "r²SCAN", "starting_structure": "a guess, made by putting other elements into another crystal's structure, with its cell estimated from like compounds, by learned potentials and a fit to DFT's volumes"}, "values": {"filled_shells": {"K 3p": {"electrons_per_atom": 6.0, "centre_eV": -10.89, "lower_mark_eV": -11.1, "upper_mark_eV": -10.7}, "Zn 3d": {"electrons_per_atom": 9.9, "centre_eV": -3.98, "lower_mark_eV": -5.3, "upper_mark_eV": -2.0}, "At 6p": {"electrons_per_atom": 2.1, "centre_eV": -4.7, "lower_mark_eV": -6.0, "upper_mark_eV": -2.5}, "O 2p": {"electrons_per_atom": 5.0, "centre_eV": -2.22, "lower_mark_eV": -5.8, "upper_mark_eV": -0.6}, "H 1s": {"electrons_per_atom": 0.3, "centre_eV": -7.4, "lower_mark_eV": -8.0, "upper_mark_eV": -3.7}}, "shares_within_0.3_eV_of_the_valence_band_top_percent": {"O 2p": 84, "At 6p": 4, "Zn 3d": 2, "the rest": 10}, "shares_within_0.3_eV_of_the_conduction_band_bottom_percent": {"At 6p": 54, "O 2p": 25, "H 1s": 2, "the rest": 20}, "shares_of_the_highest_filled_state_percent": {"O 2p": 82, "At 6p": 5, "Zn 3d": 1, "the rest": 12}, "shares_of_the_lowest_empty_state_percent": {"At 6p": 54, "O 2p": 22, "H 1s": 2, "the rest": 22}}, "ground_state": {"method": "r²SCAN", "program": "our DFT code", "energy_above_hull_meV_per_atom": 0, "magnetic_order": "none"}, "notes_on_the_results": {"notes": ["The highest energy at which K 3p holds most of the states is −10.67 eV, and the next band begins 2.65 eV above that."]}, "run_times": {"this_property": ["Our DFT code, r²SCAN single point with density of states (25 atoms, 5×5×5 k-mesh, 10×10×10 k-mesh for the density of states): 5.3 min on 16 vCPUs (Intel Xeon)."]}}